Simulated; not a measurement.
{"formula": "C4H5ON2I", "space_group": "P-1", "property": "effective masses", "method": {"name": "r²SCAN+rVV10 without spin–orbit coupling or phonons, as the bare bands' conductivity masses, averaged over each edge's carriers at 300 K", "program": "The DFT code and BoltzTraP2 26.3.1", "known_error": "We have no test on crystals of molecules, whose masses depend strongly on the functional, and whose real carriers often hop as small polarons."}, "notes": ["A carrier's mass is the harmonic mean over directions.", "The distance to the next band is the least at one k-point, among the states within 0.1 eV of the edge.", "Coordinates of k are in the reciprocal axes of the conventional cell.", "The remaining notes are on the crystal's structure and ground state.", "In a crystal of molecules, the gap in r²SCAN+rVV10 was typically 35 to 45% narrower than by G₀W₀ in our tests."], "values": {"electron_mass_mₑ": 1.7, "electron_masses_by_direction_mₑ": {"at 6° from b": 0.62, "at 14° from the normal to the bc plane": 9.6, "at 5° from the normal to the ab plane": 16}, "electron_density_of_states_mass_mₑ": 3.9, "effective_density_of_conduction_states_at_300_K_per_cm3": 2e+20, "conduction_bottom_at": "zone-boundary point k = (−0.5, 0.5, 0.5)", "distance_to_the_next_conduction_band_eV": 0.11, "hole_mass_mₑ": 3.0, "hole_masses_by_direction_mₑ": {"at 22° from c": 2.1, "at 24° from a": 2.8, "at 33° from the normal to the ac plane": 5.8}, "hole_density_of_states_mass_mₑ": 3.4, "effective_density_of_valence_states_at_300_K_per_cm3": 1.6e+20, "valence_top_at": "Γ", "distance_to_the_next_valence_band_eV": 0.21}, "structure": {"cell": {"a": 6.316, "b": 7.301, "c": 7.379, "alpha": 96.99, "beta": 98.24, "gamma": 113.7}, "sites": [["C", "2i", 0.0457, 0.1007, 0.2597], ["C", "2i", 0.1229, 0.0949, 0.78], ["C", "2i", 0.2517, 0.0942, 0.3602], ["C", "2i", 0.374, 0.1892, 0.8758], ["H", "2i", 0.3935, 0.1503, 1.0137], ["H", "2i", 0.4019, 0.7766, 0.5079], ["H", "2i", 0.4476, 0.3544, 0.8909], ["H", "2i", 0.4781, 0.1347, 0.7964], ["H", "2i", 0.5029, 0.3806, 0.3823], ["O", "2i", 0.0305, 0.2152, 0.7112], ["N", "2i", 0.2106, 0.9048, 0.3764], ["N", "2i", 0.461, 0.2554, 0.4398], ["I", "2i", 0.0069, 0.3573, 0.2084]], "relaxed_in": "r²SCAN+rVV10", "starting_structure": "a measured one from the Crystallography Open Database"}, "ground_state": {"method": "r²SCAN+rVV10", "program": "dft", "energy_above_hull_meV_per_atom": 380, "magnetic_order": "none"}, "notes_on_the_results": {"notes": ["The remaining notes are on the crystal's structure and ground state.", "Its volume ends 6% smaller than in the measured structure from which it began. The calculation leaves out thermal and zero-point expansion."]}, "run_times": {"this_property": ["r²SCAN+rVV10 single point with band energies, 5 runs (26 atoms, 36 k-points): from 10 s (bands at 91 k-points) to 29 s (bands at 320 k-points) on 16 vCPUs (AMD EPYC), summing to 92 s.", "BoltzTraP2, band interpolation and Boltzmann transport (26 atoms, 6 bands, 615 irreducible k-points): 9 s on 4 vCPUs (AMD EPYC).", "Together these used 25 vCPU-minutes."]}}